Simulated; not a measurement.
{"formula": "K5TcO4F2", "space_group": "Amm2", "property": "relaxed structure and formation energy", "method": {"name": "r²SCAN", "program": "dft", "known_error": "On oxides and halides in our tests, it missed measured formation enthalpies by 0.07 eV per atom and volumes by 1% on average. Its competing phases and elements may have used any of our builds. Put on one zero, their energies agreed within 0.13 meV per atom in nine of ten, but about one magnetic run in fifty ended in another state."}, "notes": ["A learned potential took the relaxation's first steps, and DFT finished it. No distortion of lower symmetry was looked for, except any that an order of spins or orbitals brings, so the crystal may be unstable against one.", "The hull is built from a list of measured and predicted phases of these elements, in the same method. Most of those were relaxed by a learned potential and then loosely by DFT, which in a few left the potential's cell as it was.", "In our tests the cohesive energies of 22 transition metals missed by 0.4 eV per atom on average, and a compound carries its elements' errors in proportion.", "The density takes Tc's mass number as 98.", "A label such as K1 counts that element's sites, in the structure's order.", "The formation energy is relative to bcc K, hcp Tc, O₂ molecules and F₂ molecules.", "Our list of phases has no other structure of this formula, so none was compared.", "Technetium has no stable isotope, so this crystal is radioactive.", "Its gap is called direct or indirect in the zone of the magnetic cell, which is twice as large as the crystal's primitive cell and folds its bands.", "r²SCAN can choose the wrong magnetic order, or give one to a crystal that really has none."], "caution": "Some of these results are doubtful; see the notes after them.", "values": {"formation_energy_eV_per_atom": -2.118, "energy_above_hull_meV_per_atom": 5, "cohesive_energy_eV_per_atom": 4.09, "band_gap_eV": 1.44, "gap_is_direct": false, "least_direct_gap_eV": 1.48, "density_g_per_cm3": 2.8, "volume_Å3_per_atom": 19.54, "magnetic_order": "antiferromagnetic", "kind_of_order_is_decided_in_this_method": true, "net_moment_μB_per_formula_unit": 0.0, "dimensions_of_bonding": 3, "is_polar": true, "nearest_neighbours_Å": {"Tc–O": 1.83, "K–O": 2.58, "K–F": 2.59}, "neighbours": {"K1": "2 O at 2.58 Å and 4 F (2 at 2.59 and 2 at 3.21 Å)", "K2": "2 F at 2.59 and 2.67 Å and 4 O (3 at 2.68 to 2.79 and 1 at 3.26 Å)", "Tc": "4 O (2 at 1.83 and 2 at 1.84 Å) [TcO₄ tetrahedron, angles 103 to 111°]", "O1": "1 Tc at 1.83 Å and 5 K (1 at 2.58, 2 at 2.75 and 2 at 3.26 Å)", "O2": "1 Tc at 1.84 Å and 4 K (2 at 2.68 and 2 at 2.79 Å)", "F": "6 K (3 at 2.59, 2 at 2.67 and 1 at 3.21 Å)"}, "shortest_distances_of_other_pairs_Å": {"K–K": 3.37, "K–Tc": 3.56}, "lowest_mixture_of_other_formulas": [{"formula": "KF", "space_group": "Fm-3m", "share_of_atoms": 0.333, "formation_energy_eV_per_atom": -2.929, "structure_is_from": "the Materials Project"}, {"formula": "K4TcO5", "space_group": "I4", "share_of_atoms": 0.333, "formation_energy_eV_per_atom": -1.722, "structure_is_from": "Alexandria"}, {"formula": "K5Tc2O6", "space_group": "C2/c", "share_of_atoms": 0.217, "formation_energy_eV_per_atom": -1.645, "structure_is_by_analogy": true}, {"formula": "K2TcO4", "space_group": "C2/m", "share_of_atoms": 0.117, "formation_energy_eV_per_atom": -1.853, "structure_is_by_analogy": true}], "energy_above_that_mixture_meV_per_atom": 5}, "structure": {"cell": {"a": 7.675, "b": 9.726, "c": 6.283}, "sites": [["K", "2a", 0, 0, 0], ["K", "8f", 0.2589, 0.1879, 0.4878], ["Tc", "2b", 0.5, 0, -0.005], ["O", "4c", 0.3071, 0, 0.1664], ["O", "4e", 0.5, 0.1481, 0.8133], ["F", "4d", 0, 0.2119, 0.7507]], "relaxed_in": "r²SCAN", "before_relaxation": {"source": "a calculated one from the Alexandria database", "space_group": "Amm2", "cell": {"a": 7.64, "b": 10.214, "c": 6.376}, "sites": [["K", "2a", 0, 0, 0], ["K", "8f", 0.2595, 0.1869, 0.4924], ["Tc", "2b", 0.5, 0, 0.0061], ["O", "4c", 0.3069, 0, 0.1839], ["O", "4e", 0.5, 0.1449, 0.8298], ["F", "4d", 0, 0.2051, 0.7588]]}}, "notes_on_the_results": {"notes": ["Without a U, the gap in r²SCAN of a compound with moments on an open d shell can be several times too narrow."]}, "run_times": {"relaxation_and_ground_state": ["The learned potential PET-MAD, first guess at the structure, which DFT may not use (12 atoms): 12 s on 4 vCPUs (AMD EPYC).", "r²SCAN single point, 9 runs: from 12 s (12 atoms, 48 k-points, light settings) to 45 s (12 atoms, 160 k-points, spin-polarised) on 4 vCPUs (Intel Xeon), summing to 4.0 min.", "r²SCAN single point, 4 runs (spin-polarised): from 15 s (24 atoms, 32 k-points, light settings) to 65 s (24 atoms, 96 k-points) on 16 vCPUs, summing to 2.1 min.", "r²SCAN relaxation (12 atoms, 48 k-points, spin-polarised, 6 steps): 19 s on 16 vCPUs (Intel Xeon).", "r²SCAN single point with band energies, 2 runs (24 atoms, 96 k-points, spin-polarised): 58 s (bands at 20 k-points) and 81 s (bands at 73 k-points) on 16 vCPUs (Intel Xeon).", "Together these used 92 vCPU-minutes."]}}